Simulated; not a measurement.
{"formula": "Li3Cr2PuSe6", "space_group": "C2/m", "property": "refractive index and optical absorption", "method": {"name": "r²SCAN by independent particles, moved to HSE06's gap, without excitons, local fields, phonons or spin–orbit coupling", "program": "dft", "known_error": "In our test on PbTe, whose gap spin–orbit coupling nearly closes, this method falsely made it a solar cell of 28% efficiency."}, "notes": ["Spin–orbit coupling, which is left out, splits a partly filled f shell, and may change the gap and this spectrum markedly.", "HSE06 can open a false gap in a magnetic chalcogenide, pnictide or intermetallic compound of V, Cr, Fe, Co or Ni that is really a metal, or make a real gap far too wide: in one of our tests three times the measured one.", "The onsets share the error of HSE06's gap. We have no test on such magnets, and in our tests on four magnetic dioxides of actinides HSE06 missed the measured gap by 0.3 eV on average.", "Coordinates of k are in the reciprocal axes of the conventional cell.", "The remaining notes are on the crystal's structure and ground state.", "A partly filled 5f shell has several states in r²SCAN, and a calculation can end in one that is up to 0.1 eV per atom above the lowest, with another gap and another ranking of the magnetic orders.", "r²SCAN puts the filled 5f levels of plutonium too high and the empty ones too low, so the real gap may be much wider than r²SCAN's.", "With spin–orbit coupling a gap in r²SCAN is usually too narrow, so it needn't be nearer the real one than the gap without.", "r²SCAN can choose the wrong magnetic order, or give one to a crystal that really has none."], "caution": "Some of these results are doubtful; see the notes after them.", "structure": {"cell": {"a": 6.604, "b": 11.471, "c": 6.805, "beta": 109.05}, "sites": [["Li", "2a", 0, 0, 0], ["Li", "4g", 0, 0.3355, 0], ["Cr", "4h", 0, 0.1669, 0.5], ["Pu", "2d", 0, 0.5, 0.5], ["Se", "4i", 0.2147, 0, 0.7402], ["Se", "8j", 0.239, 0.183, 0.2652]], "relaxed_in": "r²SCAN", "starting_structure": "a calculated one from the Alexandria database"}, "values": {"refractive_index_at_long_wavelengths": 2.83, "electronic_permittivity": 8.02, "refractive_index_at_589_nm": 3.02, "refractive_index_at_589_nm_by_polarisation": {"perpendicular to the ab plane": 2.76, "along a": 3.03, "along b": 3.25}, "birefringence_at_long_wavelengths": 0.329, "birefringence_at_589_nm": 0.489, "abbe_number": null, "onset_of_direct_absorption_at_1_per_μm_eV": 1.57, "onset_above_band_gap_eV": 0.39, "onset_of_direct_absorption_at_10_per_μm_eV": 1.66, "direct_absorption_at_589_nm_per_μm": 15, "efficiency_of_an_ideal_solar_cell_0.5_μm_thick_by_direct_absorption_percent": 21.7}, "ground_state": {"method": "r²SCAN", "program": "dft", "energy_above_hull_meV_per_atom": 34, "magnetic_order": "ferromagnetic"}, "notes_on_the_results": {"notes": ["Spin–orbit coupling takes much of r²SCAN's gap, so this spectrum, which lacks it, may be far from the real one.", "Every transition is moved up by 1.12 eV, which makes the least direct gap 1.51 eV, as in HSE06. The band gap in HSE06 is 1.19 eV, and without phonons nothing is absorbed between the two.", "The transition across r²SCAN's least direct gap, at the zone-boundary point k = (0, 1, 0.5), is forbidden or nearly so: its Kane energy 2|p|²/m is under 0.01 eV. The first transition at that point whose mean Kane energy is 1 eV or more lies 2.53 eV higher.", "The polarisations' onsets lie close together: their spread, from where one reaches 1 per μm to where all do, is 0.03 eV.", "Up to 9 eV, the mean ε₂, smoothed by 0.1 eV, has peaks of 3.5 at 2.1 eV and 9.0 at 4.3 eV.", "Light of 589 nm lies above the direct gap, so the index there is the real part of a complex one, which we haven't tested and which can change fast with the wavelength. The mean index doesn't rise from 656 nm to 486, where it is 3.12 and 3.07, so it has no Abbe number.", "Sunlight (AM1.5G) offers 40.7 mA/cm² above the band gap of 1.19 eV, of which a film 500 nm thick on a mirror, with no reflection at its front, absorbs 26.8 by direct transitions. With only the radiative loss of a perfect absorber with that gap, a film's efficiency would be 21.7%. With so indirect a gap a real film also absorbs with a phonon's help, as silicon does, and could be far more efficient. That is as uncertain as the absorption near the edge.", "The shift exceeds the gap that it corrects, so the strength of the absorption near the edge is uncertain. Where that absorption is strong, the index is uncertain too, even at long wavelengths. In a magnet one shift for all transitions is crude, and those within an ion's own shell, which colour many such crystals, are missing. With Pu, spin–orbit coupling could lower the edge by anything from almost nothing to about 1.2 eV, and no value from this spectrum is corrected for that. If p, d or f levels of Pu form a band edge, spin–orbit coupling mixes them, which can brighten a weak or forbidden transition, though not one that parity forbids. r²SCAN misplaces the f levels of Pu, so the transitions from or to them are unreliable.", "The remaining notes are on the crystal's structure and ground state.", "The ground state's moments on plutonium are the spins alone, without the orbital moments that spin–orbit coupling brings. The real moments on plutonium, and their order, may be quite different, or they may vanish."]}, "run_times": {"this_property": ["HSE06 single point with band energies, 2 runs (12 atoms, 30 k-points, bands at 6 k-points, spin-polarised): 6.5 to 8.6 min each on 16 vCPUs (Intel Xeon).", "PBEsol+U single point, 7 runs (12 atoms, 18 k-points, spin-polarised): 16 to 89 s each on 4 vCPUs (Intel Xeon), summing to 4.5 min.", "PBEsol+U search for the lowest filling of the orbitals (12 atoms, 18 k-points, spin-polarised, light settings): 4.0 min on 4 vCPUs (Intel Xeon).", "r²SCAN single point with independent-particle optics, 2 runs (12 atoms, 192 k-points, spin-polarised): 72 s (1 k-point for the optics, 38 empty bands) and 31 min (70 empty bands, k·p interpolation between the k-points) on 16 vCPUs (Intel Xeon).", "Together these used 13 vCPU-hours."]}}